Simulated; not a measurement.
{"formula": "C26H30N4O9", "space_group": "C2", "property": "band gap", "method": {"name": "HSE06, without phonons or spin–orbit coupling, but for the values that name the coupling", "program": "dft", "known_error": ""}, "notes": ["HSE06's band edges were sought on its k-mesh, at points where the ground state's bands lie at or near their edges, and where its own levels pointed to a narrower gap. So a place that symmetry doesn't fix is usually taken from those bands, and is only rough.", "Coordinates of k are in the reciprocal axes of the conventional cell."], "structure": {"cell": {"a": 25.407, "b": 5.057, "c": 9.843, "beta": 101.3}, "sites": [["C", "4c", 0.0282, 0, 0.7493], ["C", "4c", 0.0448, 0.1706, 0.4258], ["C", "4c", 0.0492, 0.2973, 0.5684], ["C", "4c", 0.0787, 0.3164, 0.3394], ["C", "4c", 0.0867, 1.0149, 0.8217], ["C", "4c", 0.0953, 0.0753, 0.971], ["C", "4c", 0.1267, 0.857, 0.7616], ["C", "4c", 0.1382, 0.7796, 0.1612], ["C", "4c", 0.1435, 0.9858, 0.0703], ["C", "4c", 0.182, 0.6948, 0.258], ["C", "4c", 0.1933, 0.1074, 0.077], ["C", "4c", 0.231, 0.8206, 0.2633], ["C", "4c", 0.2373, 0.0261, 0.1743], ["H", "4c", 0.0048, 0.5833, 0.9259], ["H", "4c", 0.04, 0.5088, 0.5588], ["H", "4c", 0.0583, -0.0354, 0.4395], ["H", "4c", 0.069, 0.527, 0.3355], ["H", "4c", 0.0593, 0.1056, 0.0136], ["H", "4c", 0.071, 0.2408, 0.2339], ["H", "4c", 0.0903, 0.2817, 0.6247], ["H", "4c", 0.0992, 0.688, 0.1553], ["H", "4c", 0.1211, 0.6467, 0.7783], ["H", "4c", 0.1209, 0.2884, 0.386], ["H", "4c", 0.1236, 0.8917, 0.6508], ["H", "4c", 0.167, 0.9137, 0.8137], ["H", "4c", 0.1791, 0.5371, 0.3301], ["H", "4c", 0.1969, 0.2685, 0.0068], ["H", "4c", 0.2238, 0.6186, 0.817], ["O", "2a", 0, 0.4639, 0], ["O", "4c", 0.0032, 0.8464, 0.2104], ["O", "4c", 0.1031, 0.2748, 0.873], ["O", "4c", 0.1817, 0.3703, 0.6199], ["O", "4c", 0.2267, 0.0355, 0.5665], ["N", "4c", 0.0124, 0.1656, 0.642], ["N", "4c", 0.2228, 0.2363, 0.6336]], "relaxed_in": "r²SCAN+rVV10", "starting_structure": "a measured one from the Crystallography Open Database"}, "values": {"band_gap_eV": 3.7, "gap_type": "direct", "valence_top_at": "near k = (1, 0.4, 0)", "conduction_bottom_at": "near k = (1, 0.4, 0)", "least_direct_gap_eV": 3.7, "band_gap_with_spin_orbit_eV": 3.7}, "ground_state": {"method": "r²SCAN+rVV10", "program": "dft", "energy_above_hull_meV_per_atom": 307, "band_gap_eV": 2.67, "magnetic_order": "none"}, "notes_on_the_results": {"notes": ["The valence bands are as high at the zone-boundary point k = (0.5, 0.5, −0.5), to within 0.01 eV.", "Spin–orbit coupling doesn't change the gap in r²SCAN on this structure, and so is taken not to change HSE06's.", "The remaining notes are on the crystal's structure and ground state.", "Its volume ends 8% smaller and its cell's b ends 8% shorter than in the measured structure from which it began. The calculation leaves out thermal and zero-point expansion."]}, "run_times": {"this_property": ["HSE06 single point with band energies (69 atoms, 25 k-points, bands at 8 k-points): 74 s on 32 vCPUs (Intel Xeon).", "r²SCAN single point, 2 runs (69 atoms): 19 s (80 k-points) and 20 s (25 k-points) on 16 vCPUs.", "r²SCAN single point with band energies, 3 runs (69 atoms, 25 k-points): from 18 s (bands at 30 k-points) to 75 s (bands at 61 k-points) on 16 vCPUs, summing to 1.9 min.", "r²SCAN+SOC single point with band energies (69 atoms, 25 k-points, with a search for the band edges over many further k-points): 89 s on 16 vCPUs (AMD EPYC).", "Together these used 1.7 vCPU-hours.", "Of these, the runs added for a study of the band edges with spin–orbit coupling (methods run: r²SCAN, r²SCAN+SOC) used 65 vCPU-minutes.", "A calculation may also rest on runs that weren't added for it."]}}